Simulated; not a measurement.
{"material": "amorphous SiO₂/largely crystalline HfO₂ with an oxide layer of 75% Ge and 25% Be", "family": "dipole layers between amorphous silica and largely crystalline hafnia", "design": {"dopant": "Ge", "codopant": "Be", "share": 25}, "added_cations_1e14_per_cm2": {"Be": 1.81, "Ge": 5.44}, "method": "Learned potentials made this structure. NEP89 quenched the two films, and PET-MAD relaxed them, and then, with every mass set to 25 u, melted the middle of the stack at 5000 K, held it at 3200 K for 4.5 ps, cooled it to 1400 K in 9 ps and then to 100 K, and relaxed it. r²SCAN at 500 eV (PAW, Γ point, dipole correction) then relaxed it for up to 12 steps, towards 0.12 eV/Å. Atoms tagged 0 stayed where the potentials put them, and those tagged 2 moved as one body. The undoped stacks' and crystalline oxides' values were calculated beforehand in the DFT code, with the same PAW files. A threshold shift is the vacuum step of a blank, which is the same stack with a layer of HfO₂, less this stack's.", "check_against_measurements": "This method missed its check: for six elements, differences between mean shifts were 0.32 V off, where 0.25 was allowed and predicting no change gives 0.44. That supports a large change's direction, and not its size. The other quantities are unchecked. No measured shift was compared for Be. No measured shift was compared for Ge.", "limits": "There is no silicon channel, gate metal or fixed charge, and the layer was put at the interface by hand. The potentials have no explicit long-range electrostatics. PET-MAD's energies favour large dipoles more than r²SCAN's do, so it probably exaggerates differences between layers. The slab's free faces can set its gap. The melt's height is fixed by an assumed volume for each oxide, which the added thickness mostly repeats.", "note": "This is one small glass. Its step scatters from glass to glass by 0.6 to 1.2 V, depending on the layer, so only the mean of many is a prediction. A state's shares are as the DFT code divides it among the atoms, and another division would give other shares.", "zero_of_the_shifts": "The blank only adds HfO₂ to HfO₂, which should shift nothing, yet its vacuum step lies 0.26 ± 0.05 V from that of the stack with no layer, for an unknown cause. So the zero of these shifts is unsure by about that much, and those from the blank were mostly more negative than the measured ones. This layer's mean shift is negative from the blank and positive from the stack with no layer, so the calculation doesn't show which way it moves a threshold.", "threshold_shift_of_all_cells_V": {"mean": -0.013, "standard_error": 0.083, "cells": 125, "mean_from_the_stack_with_no_layer": 0.26}, "r2SCAN": {"vacuum_step_hafnia_less_silica_eV": -1.854, "slab_gap_eV": 3.966, "highest_filled_state_shares": {"Si": 0.03, "O": 0.94, "Hf": 0.0, "Ge": 0.0, "Be": 0.02}, "lowest_empty_state_shares": {"Si": 0.01, "O": 0.54, "Hf": 0.25, "Ge": 0.18, "Be": 0.01}, "threshold_shift_V": 0.381, "largest_force_left_eV_per_angstrom": 0.104, "dopants": {"Be": {"effective_coordination_number": 3.09, "oxygen_bond_angstrom": 1.579, "share_of_its_oxygens_on_Si": 0.29, "share_of_its_oxygens_on_Hf": 0.57}, "Ge": {"effective_coordination_number": 4.11, "oxygen_bond_angstrom": 1.768, "share_of_its_oxygens_on_Si": 0.23, "share_of_its_oxygens_on_Hf": 0.59}}, "Si_O_Si_bridges": 44, "oxygens_on_one_Si": 8, "O_O_bonds": 0}, "structure_from_the_learned_potentials": {"cell_angstrom": [10.5, 10.5, 29.0], "elements": "Si Si O O O O O Si O O Si O O O Si O O O Si O O Si Si O O O O Si O O O O Si O Si O Si O Si O O O O O Si O Si Si Si O O Si Si O O O O O O Si O O O O O Si O Si Si O Si O O O O Hf O Hf Hf Hf O O O O O O Hf Hf Hf O O O Hf Hf Hf O O O O O Hf O O O O Hf Hf O O Hf O Hf O O O Hf Hf O O O Hf Hf O O Hf O Hf Hf O Hf O Hf O O O O O O O O O O O O O O Ge Ge Ge O O O O O Ge O O O O Be O Ge Be O O Ge", "tags": "0001110101000000110010010001101100011110110111111000000001011011000101102221221221121121121221121121222211112222121212121211112221221111111122221111111111111111111111", "positions_angstrom": [[7.484, 8.54, 6.353], [7.099, 0.85, 6.342], [1.597, 6.34, 6.011], [4.851, 0.542, 14.737], [6.036, 0.62, 12.4], [8.454, 0.138, 11.562], [4.735, 9.194, 9.02], [0.497, 7.532, 11.923], [6.748, 2.186, 5.475], [0.496, 0.407, 10.891], [2.865, 2.581, 6.478], [6.34, 3.605, 7.586], [8.898, 7.745, 6.4], [1.711, 3.65, 6.041], [1.023, 4.974, 6.652], [5.766, 0.5, 7.241], [4.072, 6.788, 11.507], [8.42, 4.62, 12.677], [5.43, 6.338, 6.117], [4.28, 2.982, 5.838], [7.108, 2.478, 11.048], [6.027, 9.98, 8.492], [9.657, 0.68, 8.172], [9.883, 2.623, 11.471], [5.428, 6.012, 7.732], [2.886, 7.628, 7.968], [1.308, 4.886, 8.254], [3.832, 5.187, 11.711], [1.121, 6.555, 10.738], [9.919, 5.189, 6.461], [6.594, 0.241, 9.778], [2.971, 5.027, 13.031], [6.574, 5.019, 8.369], [10.076, 2.051, 8.966], [5.82, 3.424, 6.045], [1.896, 2.484, 10.363], [7.059, 0.86, 11.17], [6.808, 2.309, 14.39], [3.28, 8.146, 11.89], [6.456, 7.503, 5.687], [4.693, 2.57, 10.085], [9.918, 4.882, 10.333], [7.07, 8.876, 7.901], [1.842, 8.055, 12.645], [5.872, 3.48, 10.787], [6.456, 4.72, 9.912], [9.712, 4.189, 11.838], [6.292, 0.831, 13.975], [9.677, 9.986, 10.728], [3.097, 2.569, 8.078], [2.08, 8.963, 5.882], [1.762, 10.338, 6.712], [2.645, 7.499, 6.363], [8.332, 1.097, 7.362], [2.472, 10.2, 8.156], [7.482, 9.965, 5.542], [10.321, 6.966, 8.411], [2.822, 8.849, 10.482], [4.007, 6.961, 5.674], [0.462, 5.799, 9.434], [9.002, 8.055, 15.852], [2.395, 1.121, 5.957], [9.31, 9.974, 9.16], [3.255, 4.623, 10.255], [0.201, 0.15, 7.042], [9.241, 6.435, 7.29], [7.943, 5.784, 7.981], [0.384, 1.952, 10.409], [3.154, 8.936, 8.89], [10.036, 8.495, 11.08], [3.207, 3.092, 9.63], [5.884, 4.93, 5.389], [5.571, 4.099, 21.594], [5.573, 7.599, 21.588], [8.098, 0.605, 21.789], [7.887, 7.755, 19.454], [8.095, 7.604, 21.786], [4.314, 0.599, 23.172], [5.486, 0.296, 19.304], [9.564, 4.101, 23.184], [2.844, 7.596, 21.779], [0.922, 5.452, 17.4], [9.458, 6.635, 18.64], [0.324, 0.612, 21.59], [1.974, 3.886, 15.293], [1.504, 5.864, 19.963], [4.316, 4.097, 23.177], [7.818, 1.994, 17.85], [0.617, 7.651, 19.451], [5.604, 2.351, 23.552], [9.528, 4.714, 15.231], [0.32, 4.099, 21.601], [9.564, 7.602, 23.173], [9.349, 5.124, 17.244], [1.254, 4.018, 19.079], [3.165, 2.345, 23.606], [7.172, 5.885, 20.005], [8.864, 1.457, 19.339], [0.356, 9.354, 23.535], [10.357, 2.103, 14.887], [1.732, 9.35, 22.067], [0.322, 7.598, 21.59], [2.848, 0.602, 21.781], [3.165, 9.347, 23.593], [3.618, 6.374, 16.311], [0.022, 0.483, 19.575], [6.085, 4.415, 19.212], [4.301, 3.561, 14.964], [8.414, 5.857, 23.605], [9.568, 0.603, 23.175], [5.575, 0.609, 21.592], [1.728, 2.349, 22.08], [7.342, 10.227, 14.484], [5.604, 9.35, 23.539], [3.883, 1.035, 18.154], [6.98, 5.852, 22.077], [2.628, 9.993, 17.648], [8.096, 4.102, 21.798], [1.107, 7.016, 15.181], [3.166, 5.852, 23.603], [4.941, 7.519, 17.367], [6.983, 9.354, 22.076], [1.3, 2.163, 19.892], [6.805, 9.395, 19.997], [7.601, 9.44, 16.249], [6.327, 2.262, 19.519], [4.313, 7.596, 23.167], [1.728, 5.846, 22.08], [8.417, 9.352, 23.604], [3.483, 2.549, 16.665], [0.354, 5.854, 23.551], [6.98, 2.353, 22.082], [1.794, 7.96, 17.807], [1.607, 9.466, 19.868], [6.666, 0.281, 17.665], [10.098, 3.491, 18.009], [5.07, 5.813, 18.404], [6.998, 4.979, 15.098], [0.614, 0.065, 17.666], [2.123, 1.128, 16.197], [8.416, 2.352, 23.611], [5.604, 5.85, 23.544], [0.356, 2.349, 23.554], [2.844, 4.098, 21.795], [4.369, 9.059, 18.538], [0.452, 4.343, 12.927], [4.414, 9.324, 14.709], [1.958, 6.633, 16.613], [10.361, 8.15, 14.745], [4.19, 8.908, 13.036], [2.912, 3.687, 18.099], [9.993, 7.331, 13.224], [7.665, 4.153, 17.959], [5.715, 8.488, 15.628], [6.019, 3.593, 15.302], [9.52, 9.022, 19.561], [5.191, 4.29, 12.014], [3.23, 9.095, 15.967], [0.368, 9.833, 14.847], [3.118, 4.338, 14.314], [8.911, 0.681, 16.568], [0.218, 0.726, 15.949], [8.246, 4.833, 14.164], [5.694, 2.898, 16.93], [6.983, 7.894, 17.696], [0.401, 3.73, 14.556]]}, "structure_after_r2SCAN": {"cell_angstrom": [10.5, 10.5, 29.0], "elements": "Si Si O O O O O Si O O Si O O O Si O O O Si O O Si Si O O O O Si O O O O Si O Si O Si O Si O O O O O Si O Si Si Si O O Si Si O O O O O O Si O O O O O Si O Si Si O Si O O O O Hf O Hf Hf Hf O O O O O O Hf Hf Hf O O O Hf Hf Hf O O O O O Hf O O O O Hf Hf O O Hf O Hf O O O Hf Hf O O O Hf Hf O O Hf O Hf Hf O Hf O Hf O O O O O O O O O O O O O O Ge Ge Ge O O O O O Ge O O O O Be O Ge Be O O Ge", "tags": "0001110101000000110010010001101100011110110111111000000001011011000101102221221221121121121221121121222211112222121212121211112221221111111122221111111111111111111111", "positions_angstrom": [[7.484, 8.54, 6.353], [7.099, 0.85, 6.342], [1.597, 6.34, 6.011], [4.835, 0.247, 14.778], [6.038, 0.681, 12.435], [8.444, 0.077, 11.574], [4.735, 9.194, 9.02], [0.521, 7.418, 11.802], [6.748, 2.186, 5.475], [0.507, 0.348, 10.87], [2.865, 2.581, 6.478], [6.34, 3.605, 7.586], [8.898, 7.745, 6.4], [1.711, 3.65, 6.041], [1.023, 4.974, 6.652], [5.766, 0.5, 7.241], [4.073, 6.694, 11.472], [8.416, 4.458, 12.59], [5.43, 6.338, 6.117], [4.28, 2.982, 5.838], [7.135, 2.446, 11.015], [6.027, 9.98, 8.492], [9.657, 0.68, 8.172], [9.853, 2.527, 11.408], [5.428, 6.012, 7.732], [2.886, 7.628, 7.968], [1.308, 4.886, 8.254], [3.847, 5.097, 11.754], [1.189, 6.503, 10.63], [9.919, 5.189, 6.461], [6.584, 0.21, 9.8], [3.056, 4.959, 13.111], [6.574, 5.019, 8.369], [10.076, 2.051, 8.966], [5.82, 3.424, 6.045], [1.922, 2.397, 10.36], [7.067, 0.836, 11.181], [6.92, 1.893, 14.732], [3.254, 8.039, 11.808], [6.456, 7.503, 5.687], [4.722, 2.527, 10.065], [9.923, 4.855, 10.297], [7.07, 8.876, 7.901], [1.841, 7.902, 12.603], [5.896, 3.446, 10.763], [6.461, 4.706, 9.908], [9.731, 4.097, 11.757], [6.292, 0.566, 14.012], [9.675, 9.947, 10.726], [3.097, 2.569, 8.078], [2.08, 8.963, 5.882], [1.762, 10.338, 6.712], [2.645, 7.499, 6.363], [8.332, 1.097, 7.362], [2.472, 10.2, 8.156], [7.482, 9.965, 5.542], [10.321, 6.966, 8.411], [2.778, 8.795, 10.452], [4.007, 6.961, 5.674], [0.456, 5.767, 9.386], [8.935, 7.541, 15.594], [2.395, 1.121, 5.957], [9.301, 9.973, 9.159], [3.247, 4.54, 10.305], [0.201, 0.15, 7.042], [9.241, 6.435, 7.29], [7.943, 5.784, 7.981], [0.406, 1.887, 10.384], [3.154, 8.936, 8.89], [10.062, 8.462, 11.069], [3.225, 3.036, 9.64], [5.884, 4.93, 5.389], [5.445, 3.335, 21.197], [5.447, 6.836, 21.19], [7.972, -0.158, 21.391], [7.74, 7.01, 19.08], [7.969, 6.84, 21.388], [4.188, -0.164, 22.774], [5.459, -0.336, 18.96], [9.438, 3.338, 22.786], [2.718, 6.832, 21.381], [0.777, 4.774, 17.122], [9.329, 5.934, 18.284], [0.198, -0.152, 21.193], [2.049, 3.41, 15.098], [1.372, 5.101, 19.606], [4.19, 3.334, 22.78], [7.94, 1.399, 17.615], [0.54, 6.875, 19.05], [5.478, 1.588, 23.154], [9.594, 4.105, 14.966], [0.194, 3.336, 21.203], [9.438, 6.839, 22.775], [9.176, 4.448, 16.906], [1.076, 3.249, 18.755], [3.039, 1.582, 23.209], [7.007, 5.155, 19.608], [8.851, 0.796, 19.131], [0.23, 8.59, 23.137], [10.496, 1.58, 14.483], [1.606, 8.586, 21.67], [0.196, 6.834, 21.192], [2.722, -0.161, 21.384], [3.039, 8.584, 23.195], [3.499, 5.617, 15.775], [-0.09, -0.34, 19.191], [5.856, 3.688, 18.814], [4.409, 3.226, 14.769], [8.288, 5.094, 23.208], [9.442, -0.16, 22.778], [5.449, -0.154, 21.195], [1.602, 1.586, 21.683], [7.234, 9.804, 14.292], [5.478, 8.587, 23.142], [3.863, 0.419, 17.825], [6.854, 5.088, 21.68], [2.588, 9.386, 17.419], [7.97, 3.339, 21.4], [0.967, 6.458, 14.984], [3.04, 5.089, 23.206], [4.79, 6.909, 16.999], [6.857, 8.59, 21.678], [1.205, 1.388, 19.499], [6.729, 8.683, 19.614], [7.506, 8.87, 15.98], [6.315, 1.578, 19.284], [4.187, 6.833, 22.77], [1.602, 5.083, 21.682], [8.291, 8.589, 23.206], [3.406, 2.023, 16.319], [0.229, 5.09, 23.154], [6.854, 1.59, 21.685], [1.957, 7.162, 17.555], [1.525, 8.706, 19.494], [6.7, -0.276, 17.356], [9.943, 2.737, 17.592], [4.933, 5.231, 18.018], [7.174, 4.585, 15.214], [0.568, -0.714, 17.304], [2.044, 0.57, 15.957], [8.29, 1.588, 23.214], [5.478, 5.087, 23.146], [0.23, 1.586, 23.157], [2.719, 3.335, 21.397], [4.341, 8.437, 18.219], [0.547, 4.146, 12.773], [4.389, 9.023, 14.552], [1.865, 5.888, 16.311], [10.312, 7.658, 14.53], [4.182, 8.901, 12.848], [2.782, 3.024, 17.839], [9.988, 6.932, 12.968], [7.584, 3.472, 17.709], [5.643, 8.014, 15.321], [6.033, 3.283, 15.379], [9.426, 8.278, 19.175], [5.23, 4.226, 12.012], [3.188, 8.527, 15.714], [0.305, 9.33, 14.502], [3.29, 4.359, 14.465], [8.964, 0.173, 16.27], [0.219, 0.199, 15.619], [8.303, 4.434, 14.074], [5.447, 2.604, 16.944], [6.827, 7.238, 17.329], [0.521, 3.232, 14.258]]}, "run_times": ["melt and quench of 2 cells with the learned potential PET-MAD, 64 runs (166 atoms): 2,776 to 7,722 s each on 4 vCPUs (AMD EPYC, Intel Xeon).", "r²SCAN relaxation, 128 runs (166 atoms): 108 to 814 s each on 16 vCPUs (AMD EPYC, Intel Xeon).", "HSE06 single point, 4 runs (166 atoms): 473 to 689 s each on 16 vCPUs (AMD EPYC)."]}